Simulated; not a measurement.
{"formula": "EuB4O7", "space_group": "Pmn2_1", "property": "lattice thermal conductivity", "of": {"temperature_K": 600}, "method": {"name": "the phonons' Boltzmann equation with three-phonon, four-phonon and isotope scattering but none by spins, and wave-like tunnelling between branches, on forces from r²SCAN", "program": "The DFT code, phono3py 4.13 and FourPhonon 1.3, with our own scripts for the force constants", "known_error": "In our test of r²SCAN near 300 K on 44 crystals that are bonded in three dimensions, it lay typically 13% above single crystals' measured values and 50% above polycrystals', and one in ten was off by a factor of 2. None of those was a metal or a magnet, or held hydrogen."}, "notes": ["The conductivity is a mean over directions, for the perfect lattice as it is at 0 K, whether or not that survives to this temperature.", "The force constants were fitted to the forces in 70 randomly displaced supercells, with Born charges found by perturbation theory with PBEsol+U, on the crystal as relaxed in that, with a U of 8.8 eV on Eu.", "The forces are those of the ferromagnetic state that was calculated, at 0 K. Heat that the spins carry is left out, and so is their scattering of phonons. That scattering would lower the lattice's part, above all where the spins are disordered. In our test at 300 K, MnF₂, MnO and MnTe, and NiO and Fe₂O₃ with a U, came out at 0.7 to 1.4 times their measured conductivities, but Cr₂O₃ at 3.4 times.", "The strongest bonds set the cubic forces' share, which says little of a loosely held atom.", "The carriers' medians are weighted by the heat that each mode carries, and that of the free path needn't be the product of the other two. These medians follow whichever modes still carry the heat, so more scattering can raise them.", "Branches are counted from the lowest at each wavevector.", "The phonons' mesh has 243 wavevectors, and a listed mode's share of the heat is that of all its equivalent wavevectors together. The modes nearest Γ also stand for the longer waves that the mesh misses, so their shares, and those of the lowest frequencies, depend on the mesh.", "Tunnelling between branches is in the conductivity, and is left out of the shares of the heat and of the medians.", "The heat capacity and the diffusivity too are the vibrations' alone.", "Wavevectors q are in the reciprocal axes of the conventional cell.", "The remaining notes are on the crystal's structure and ground state.", "r²SCAN can make the volume of a compound of divalent Eu 5% too small.", "r²SCAN puts europium's filled 4f states too high, so the real gap may be much wider than r²SCAN's.", "r²SCAN can choose the wrong magnetic order, or give one to a crystal that really has none."], "caution": "The crystal's structure or ground state is in some doubt; see the notes after the results.", "structure": {"cell": {"a": 10.723, "b": 4.43, "c": 4.237}, "sites": [["Eu", "2a", 0, 0.2101, 0], ["B", "4b", 0.1216, 0.6739, 0.4721], ["B", "4b", 0.2489, 0.822, 0.9969], ["O", "2a", 0, 0.7723, 0.5786], ["O", "4b", 0.1355, 0.7264, 0.1361], ["O", "4b", 0.1415, 0.3572, 0.544], ["O", "4b", 0.2222, 0.8681, 0.64]], "relaxed_in": "r²SCAN", "starting_structure": "a measured one from the Crystallography Open Database"}, "values": {"conductivity_W_per_m_K": 6.7, "conductivity_by_axis_W_per_m_K": {"a": 5.7, "b": 7.4, "c": 7.2}, "isotopically_pure_conductivity_W_per_m_K": 6.8, "conductivity_in_100_nm_grains_W_per_m_K": 5.1, "conductivity_by_axis_within_one_100_nm_grain_W_per_m_K": {"a": 4.3, "b": 5.5, "c": 5.4}, "frequency_below_which_heat_is_carried_in_100_nm_grains_cm-1": {"50%": 225, "90%": 657}, "percent_of_heat_by_the_lowest_three_branches_in_100_nm_grains": 31, "lattice_thermal_diffusivity_mm2_per_s": 1.7, "isochoric_heat_capacity_MJ_per_m3_K": 3.96, "heat_carriers": {"median_free_path_nm": 9.6, "median_speed_km_per_s": 3.3, "median_lifetime_ps": 5.5, "percent_of_heat_capacity_that_carries_half_the_heat": 0.91}, "frequency_below_which_heat_is_carried_cm-1": {"50%": 88, "90%": 583}, "percent_of_heat_by_frequency_cm-1": {"0 to 100": 53, "100 to 200": 7, "200 to 300": 12, "300 to 400": 9, "400 to 500": 6, "500 to 600": 4, "600 to 700": 3, "700 to 800": 2, "over 800": 5}, "percent_of_heat_by_branch": {"1": 22, "2": 21, "3": 6, "4": 2, "5": 3, "6": 0, "7 to 72": 47}, "modes_that_carry_the_most_heat": [{"branch": 1, "at": "q = (0, 1/9, 0)", "equivalent_wavevectors": 2, "frequency_cm-1": 39, "speed_km_per_s": 4.3, "lifetime_ps": 54, "percent_of_heat": 4.8}, {"branch": 2, "at": "q = (0, 0, 1/9)", "equivalent_wavevectors": 2, "frequency_cm-1": 44, "speed_km_per_s": 4.6, "lifetime_ps": 42, "percent_of_heat": 4.4}, {"branch": 1, "at": "q = (0, 0, 1/9)", "equivalent_wavevectors": 2, "frequency_cm-1": 41, "speed_km_per_s": 4.2, "lifetime_ps": 50, "percent_of_heat": 4.4}, {"branch": 2, "at": "q = (0, 1/9, 0)", "equivalent_wavevectors": 2, "frequency_cm-1": 41, "speed_km_per_s": 4.6, "lifetime_ps": 40, "percent_of_heat": 3.9}, {"branch": 2, "at": "q = (1/3, 0, 0)", "equivalent_wavevectors": 2, "frequency_cm-1": 51, "speed_km_per_s": 4.2, "lifetime_ps": 30, "percent_of_heat": 3.5}, {"branch": 1, "at": "q = (1/3, 0, 0)", "equivalent_wavevectors": 2, "frequency_cm-1": 49, "speed_km_per_s": 4.0, "lifetime_ps": 28, "percent_of_heat": 3.0}, {"branch": 2, "at": "q = (0, 1/9, 1/9)", "equivalent_wavevectors": 4, "frequency_cm-1": 58, "speed_km_per_s": 3.9, "lifetime_ps": 20, "percent_of_heat": 2.7}, {"branch": 3, "at": "q = (0, 1/9, 0)", "equivalent_wavevectors": 2, "frequency_cm-1": 64, "speed_km_per_s": 6.3, "lifetime_ps": 14, "percent_of_heat": 2.6}], "heat_capacity_weighted_anharmonic_linewidth_percent_of_frequency": 1.8, "cubic_forces_at_classical_thermal_displacements_percent_of_harmonic": 15, "four_phonon_percent_of_heat_carrying_phonons_scattering": 9, "tunnelling_percent_of_conductivity": 14}, "ground_state": {"method": "r²SCAN", "program": "dft", "energy_above_hull_meV_per_atom": 0, "magnetic_order": "ferromagnetic", "kind_of_order_is_decided_in_this_method": false}, "notes_on_the_results": {"notes": ["The conductivity would be 10% higher without four-phonon scattering, and 1% lower in the relaxation-time approximation.", "Our own correction for the longest sound waves, which phono3py's mesh samples poorly, gives 15% of the conductivity.", "The grains' walls are taken to scatter every phonon. The conductivity in grains includes 0.95 W/(m K) of tunnelling, which was calculated again with the walls' scattering added to the modes' widths. The values by axis within one grain include tunnelling.", "Tunnelling isn't calculated again for the mean values without four-phonon scattering and with one isotope of each element, but is held at 0.94 W/(m K).", "By the fitted force constants, the lowest optical mode at Γ is 79 cm⁻¹, moving the atoms mostly along b, with 96% of its kinetic energy on Eu; and the lowest mode of the waves that double the cell, at q = (1/2, 0, 0), is 65 cm⁻¹, moving the atoms mostly along b, with 81% of its kinetic energy on Eu and 14% on O. A mode can be low because its atoms are heavy, so these shares needn't show which atom is held most loosely.", "A separate calculation of its harmonic spectrum, by frozen waves, found no imaginary mode at its own wavevectors.", "The remaining notes are on the crystal's structure and ground state.", "Going by its formulas, the lowest mixture of competing phases holds more trivalent Eu than the crystal does. r²SCAN binds that ion too weakly, and so puts the crystal too low against that mixture.", "The magnetic order is undecided, since the lowest states are too close to rank with confidence.", "The gap depends on the order: in r²SCAN and on the same k-points, another state, with opposed spins and no net moment, has a gap that is 0.21 eV wider."]}, "run_times": {"this_property": ["Drawing of randomly displaced supercells: 3 s on 4 vCPUs (AMD EPYC).", "r²SCAN single point, 74 runs (spin-polarised): from 10 s (96 atoms, 4 k-points) to 45 s (120 atoms, 2×2×2 k-mesh) on 16 vCPUs (AMD EPYC), summing to 32 min.", "PBEsol+U single point (24 atoms, 60 k-points, spin-polarised): 20 s on 4 vCPUs (AMD EPYC).", "PBEsol+U single point (24 atoms, 196 k-points, spin-polarised): 18 s on 16 vCPUs (AMD EPYC).", "PBEsol+U relaxation (24 atoms, 60 k-points, spin-polarised, 5 steps): 22 s on 16 vCPUs (AMD EPYC).", "PBEsol+U single point with band energies, 2 runs (24 atoms, 196 k-points, spin-polarised): 21 s (bands at 14 k-points) and 22 s (bands at 87 k-points) on 16 vCPUs (AMD EPYC).", "PBEsol+U DFPT permittivity and Born charges with their ground state (24 atoms, 60 k-points, further k-points of its own for the field's response, spin-polarised): 26 s on 16 vCPUs (AMD EPYC).", "phono3py and FourPhonon, phonon Boltzmann transport with three-phonon scattering and randomly sampled four-phonon processes, after a fit of force constants to given forces (24 atoms, 243 three-phonon q-points): 7.4 min on 16 vCPUs (AMD EPYC).", "Together these used 11 vCPU-hours."]}}